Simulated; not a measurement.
{"series": "Al(CH3CH(CH2)CH3)2* + TiCl4* → Al(CH3CH(CH2)CH3)2Cl* + TiCl3* (CH3CH(CH2)CH3 is isobutyl, C4H9), on the clean faces of conductors", "what_changes": "the face", "about": "These values are gathered from the members' own records, and the series may have further members that aren't given here. A pair of members is compared in the methods that have both. The methods disagree on it if two put it in opposite orders, each by more than any stated margin, and it's otherwise too close to tell if one is within that margin. Signs are counted likewise. A percentage is null where the mean size is within the margin. Agreement between methods doesn't show that they're right.", "quantities": [{"quantity": "the reaction's energy, in eV", "methods_and_checks": ["Plane-wave PAW DFT. rev-vdW-DF2 made the structures and vibrations, from starts that learned potentials proposed, and r²SCAN+rVV10, optB88-vdW and RPBE are single points on those structures. optB88-vdW is close kin to rev-vdW-DF2, so their agreement shows little, and RPBE has no dispersion, so it binds large fragments too weakly. A star marks what is adsorbed. Each fragment is alone in its cell on a clean face, where a film that grows is crowded and rough. Energies are electronic, with no zero-point energy unless they say so. Against 9 binding energies of H, O and small molecules on Ru, Rh and Ir, derived from measurements, the mean absolute error was 0.33 eV (29% of the mean size) in rev-vdW-DF2, 0.49 (43%) in r²SCAN+rVV10, 0.33 (29%) in optB88-vdW and 0.29 (25%) in RPBE. In rev-vdW-DF2, all of them were too strong. RPBE's error is mostly that of NH₃ and two alkanes, which it binds too weakly or not at all. In rev-vdW-DF2, 7 differences between them of over 0.2 eV (0.61 on average) were 25% off, and 100% had the right sign. So rev-vdW-DF2 missed our pass mark (0.2 eV and 25%, with differences under 50% off and 85% right in sign). Trends between faces are barely tested. No measured case had a halogen, a precursor or a large ligand, or was on Mo or a compound. In all 26 whole reactions that were checked against tabulated enthalpies (of metal halides, carbonyls and RuO₄), all four methods put the way from the gaseous precursor to the film too far uphill, by a mean 1.6 to 1.9 eV a molecule (47% to 57% of the mean size). Their spread doesn't show this error, and how it's shared among the steps is unknown."], "members": [{"member": "Al₃Ti(110)", "note": "TiCl3* has a moment in r²SCAN+rVV10 that differs from rev-vdW-DF2's by over 2 μB, so that energy may include the slab's own magnetism.", "rev-vdW-DF2": 0.31, "r²SCAN+rVV10": 0.17, "optB88-vdW": 0.33, "RPBE": 0.42}, {"member": "γ-TiAl(110)", "note": "TiCl3* has a moment, but r²SCAN+rVV10 would make the whole slab a magnet. So that method ran without spin, and its energy includes rev-vdW-DF2's change with spin, of -0.01 eV. TiCl3* has a moment in RPBE that differs from rev-vdW-DF2's by over 2 μB, so that energy may include the slab's own magnetism.", "rev-vdW-DF2": 0.32, "r²SCAN+rVV10": 0.36, "optB88-vdW": 0.31, "RPBE": 0.24}], "agreement": {"margin": 0.05, "all methods but RPBE": {"on_each_member's_sign": {"agree": 2, "disagree": 0}, "on_each_pair's_order": {"agree": 0, "disagree": 0, "too_close_to_tell": 1}}, "all methods": {"on_each_member's_sign": {"agree": 2, "disagree": 0}, "on_each_pair's_order": {"agree": 0, "disagree": 1}}, "r²SCAN+rVV10 against rev-vdW-DF2": {"on_each_member's_sign": {"agree": 2, "disagree": 0}, "on_each_pair's_order": {"agree": 0, "disagree": 0, "too_close_to_tell": 1}, "mean_difference": -0.05, "mean_absolute_difference_as_percent_of_the_mean_size": 28.6, "mean_absolute_difference_in_changes_between_members_as_percent_of_their_mean_size": null}, "optB88-vdW against rev-vdW-DF2": {"on_each_member's_sign": {"agree": 2, "disagree": 0}, "on_each_pair's_order": {"agree": 0, "disagree": 0, "too_close_to_tell": 1}, "mean_difference": 0.005, "mean_absolute_difference_as_percent_of_the_mean_size": 4.8, "mean_absolute_difference_in_changes_between_members_as_percent_of_their_mean_size": null}, "RPBE against rev-vdW-DF2": {"on_each_member's_sign": {"agree": 2, "disagree": 0}, "on_each_pair's_order": {"agree": 0, "disagree": 0, "too_close_to_tell": 1}, "mean_difference": 0.015, "mean_absolute_difference_as_percent_of_the_mean_size": 30.2, "mean_absolute_difference_in_changes_between_members_as_percent_of_their_mean_size": null}}}, {"quantity": "the barrier, as the rise from the reactants to the highest of them, the top and the products, in eV", "methods_and_checks": ["Plane-wave PAW DFT. rev-vdW-DF2 made the structures and vibrations, from starts that learned potentials proposed, and r²SCAN+rVV10, optB88-vdW and RPBE are single points on those structures. optB88-vdW is close kin to rev-vdW-DF2, so their agreement shows little, and RPBE has no dispersion, so it binds large fragments too weakly. A star marks what is adsorbed. Each fragment is alone in its cell on a clean face, where a film that grows is crowded and rough. Energies are electronic, with no zero-point energy unless they say so. Against 15 barriers of small molecules on Ru, Rh, Ir and NiAl, derived from measurements (three are those of functionals that match molecular beams, one of them RPBE), the mean absolute error was 0.41 eV (46% of the mean size) in rev-vdW-DF2, 0.50 (55%) in r²SCAN+rVV10, 0.35 (39%) in optB88-vdW and 0.16 (18%) in RPBE. On average rev-vdW-DF2 put the 7 from the gas 0.56 eV (77%) too low, the 5 splittings on the surface 0.29 eV (31%) too low and the 3 recombinations 0.28 eV (22%) too high. In rev-vdW-DF2, 29 differences between them of over 0.2 eV (0.87 on average) were 58% off, and 86% had the right sign. So rev-vdW-DF2 missed our pass mark (0.2 eV and 25%, with differences under 50% off and 85% right in sign). RPBE met it. Trends between faces are barely tested. No measured case had a halogen, a precursor or a large ligand, or was on Mo or a silicide. In all 26 whole reactions that were checked against tabulated enthalpies (of metal halides, carbonyls and RuO₄), all four methods put the way from the gaseous precursor to the film too far uphill, by a mean 1.6 to 1.9 eV a molecule (47% to 57% of the mean size). Their spread doesn't show this error, and how it's shared among the steps is unknown."], "members": [{"member": "Al₃Ti(110)", "note": "Further bonds part past its top. TiCl3* has a moment in r²SCAN+rVV10 that differs from rev-vdW-DF2's by over 2 μB, so that energy may include the slab's own magnetism.", "rev-vdW-DF2": 0.62, "r²SCAN+rVV10": 0.64, "optB88-vdW": 0.58, "RPBE": 0.83}, {"member": "γ-TiAl(110)", "note": "TiCl3* has a moment, but r²SCAN+rVV10 would make the whole slab a magnet. So that method ran without spin, and its energy includes rev-vdW-DF2's change with spin, of -0.01 eV. TiCl3* has a moment in RPBE that differs from rev-vdW-DF2's by over 2 μB, so that energy may include the slab's own magnetism. The top has a moment, but r²SCAN+rVV10 would make the whole slab a magnet. So that method ran without spin, and its energy includes rev-vdW-DF2's change with spin, of -0.00 eV. The top has a moment in RPBE that differs from rev-vdW-DF2's by over 2 μB, so that energy may include the slab's own magnetism. The top had the program's warning on its electronic state: unconfirmed state. The minimum just before the top, with the reactants side by side, lies 0.15 eV below them apart, so the barrier from there is that much higher.", "rev-vdW-DF2": 0.44, "r²SCAN+rVV10": 0.52, "optB88-vdW": 0.4, "RPBE": 0.44}], "agreement": {"margin": 0.05, "all methods but RPBE": {"on_each_member's_sign": {"agree": 2, "disagree": 0}, "on_each_pair's_order": {"agree": 1, "disagree": 0}}, "all methods": {"on_each_member's_sign": {"agree": 2, "disagree": 0}, "on_each_pair's_order": {"agree": 1, "disagree": 0}}, "r²SCAN+rVV10 against rev-vdW-DF2": {"on_each_member's_sign": {"agree": 2, "disagree": 0}, "on_each_pair's_order": {"agree": 1, "disagree": 0}, "mean_difference": 0.05, "mean_absolute_difference_as_percent_of_the_mean_size": 9.4, "mean_absolute_difference_in_changes_between_members_as_percent_of_their_mean_size": 33.3}, "optB88-vdW against rev-vdW-DF2": {"on_each_member's_sign": {"agree": 2, "disagree": 0}, "on_each_pair's_order": {"agree": 1, "disagree": 0}, "mean_difference": -0.04, "mean_absolute_difference_as_percent_of_the_mean_size": 7.5, "mean_absolute_difference_in_changes_between_members_as_percent_of_their_mean_size": 0.0}, "RPBE against rev-vdW-DF2": {"on_each_member's_sign": {"agree": 2, "disagree": 0}, "on_each_pair's_order": {"agree": 1, "disagree": 0}, "mean_difference": 0.105, "mean_absolute_difference_as_percent_of_the_mean_size": 19.8, "mean_absolute_difference_in_changes_between_members_as_percent_of_their_mean_size": 116.7}}}]}